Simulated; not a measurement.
{"formula": "CuInW2O8", "space_group": "C2/c", "property": "point defect", "of": {"defect": "W on In's site"}, "method": {"name": "r²SCAN supercell at one k-point, searched from several starting structures in PBEsol, relaxed in VASP, given its energies by single points in our DFT code, corrected for its size, and set against HSE06's band edges", "program": "VASP 6.6.1 for the supercells' structures, with our DFT code for their energies, our DFT code for the band edges and the permittivity, our DFT code for the search for higher spins, and pydefect 0.10.1 for the correction", "known_error": "This sort of defect wasn't checked systematically, but donors' levels deeper than 0.1 eV were 0.4 eV from measured ones on average, and anion vacancies' 0.6 eV; formation energies were 0.5 eV off for Schottky and Frenkel pairs, nearly all in halides, and a like calculation of neutral oxygen vacancies was 0.8 eV off. All those tests but the oxygen vacancies' had VASP's energies for the supercells, and not our DFT code's. For those energies the cells weren't relaxed again in our DFT code, which would usually change the energies only slightly. A capture's relaxation and emission peak are more sensitive to that."}, "notes": ["Charges from +3 to −3 were calculated, in a supercell of 96 atoms whose images lie 9.9 Å apart. There, at one mean-value k-point, away from Γ, VASP relaxed 30 defect structures with PBEsol, and then, with r²SCAN, the best at each charge that the defect held. A relaxation stops, often at its first step in the second functional, once it is predicted to gain under 4 meV more in the first or 8 meV in the second, and that gain is counted. One that runs out of steps may have up to 50 meV left. The size correction (after Kumagai and Oba) uses a static permittivity of 14 to 22 by axis.", "O₂ is taken as no richer than at 1000 K and 1 bar, and all else is at 0 K.", "The remaining notes are on the crystal's structure and ground state.", "r²SCAN puts Cu's and Ag's filled d levels too high, so such a compound's gap is typically 0.8 to 1.5 eV too narrow, and can close."], "values": {"host_band_gap_eV": 1.68, "stable_charges": null, "transition_levels": [{"charges": "+3/+2", "above_valence_band_eV": null, "below_conduction_band_eV": null}, {"charges": "+2/+1", "above_valence_band_eV": 0.72, "below_conduction_band_eV": 0.97}, {"charges": "+1/0", "above_valence_band_eV": 1.08, "below_conduction_band_eV": 0.6}], "formation_energy_with_fermi_level_at_valence_band_top_eV": {"+3": null, "+2": 1.56, "+1": 2.28, "0": 3.36}, "formation_energy_with_fermi_level_in_mid_gap_eV": 3.12, "growth_for_these_energies": {"favours_the_defect": "most", "chemical_potentials_from_elements_at_0_K_eV": {"W": -4.05, "In": -2.03}, "in_equilibrium_with": ["elemental Cu", "solid WO₃ from the Materials Project", "solid In₂WO₆ (structure by analogy)"]}, "opposite_growth": {"chemical_potentials_from_elements_at_0_K_eV": {"W": -5.21, "In": -2.61}, "in_equilibrium_with": ["solid CuO from the Materials Project", "solid WO₃ from the Materials Project", "solid In₂WO₆ (structure by analogy)"], "adds_to_formation_energy_eV": 0.58}, "unpaired_electrons": {"+3": null, "+2": 1, "+1": 2, "0": 3}, "capture_of_a_carrier": {"charge_before": 2, "captures": "electron", "zero_phonon_line_eV": 0.97, "relaxation_energy_eV": 0.33, "mean_phonon_energy_meV": 64, "huang_rhys_factor": null, "classical_barrier_to_nonradiative_capture_eV": null, "emission_peak_if_radiative_eV": 0.63, "emission_width_at_300_K_eV": 0.38}}, "structure": {"cell": {"a": 9.583, "b": 11.667, "c": 4.97, "beta": 91.46}, "sites": [["Cu", "4e", 0, 0.1554, 0.25], ["In", "4e", 0, 0.6619, 0.25], ["W", "8f", 0.2412, 0.0883, 0.7474], ["O", "8f", 0.1187, 0.1877, 0.5963], ["O", "8f", 0.1292, 0.3178, 0.1024], ["O", "8f", 0.1454, 0.4474, 0.5618], ["O", "8f", 0.1419, 0.0502, 0.0563]], "relaxed_in": "r²SCAN", "starting_structure": "a measured one from the Crystallography Open Database"}, "ground_state": {"method": "r²SCAN", "program": "our DFT code", "energy_above_hull_meV_per_atom": 0, "magnetic_order": "none"}, "notes_on_the_results": {"notes": ["Aligned by the mean electrostatic potential, HSE06's valence-band top lies 0.67 eV below r²SCAN's, and its conduction-band bottom 0.21 eV above r²SCAN's, whose gap is 0.80 eV with the supercell's settings. These values leave out spin–orbit coupling, which hardly changes the ground state's gap. Unless it is said below, a deep level stays put while those edges move, so its depth changes by that edge's shift.", "The formation energies and levels are from single points in our DFT code with r²SCAN, at the same k-point, on the structures that VASP relaxed: the perfect cell's and the defect's at charges of +3, +2, +1, 0, −1 and −3. The elements' energies are our DFT code's too, as the chemical potentials are. The structures, the spins, the orbitals that decide which states count and the relaxation that follows a capture are VASP's. So are r²SCAN's own gap and band edges above.", "At a charge of +3, it has 6 O at 1.88 to 2.04 Å, where In had 6 O at 2.12 to 2.24 Å. At a charge of +2, with one unpaired electron and 67% of the atoms' spin on one W, it has 6 O at 1.87 to 2.09 Å, where In had 6 O at 2.12 to 2.24 Å. At a charge of +1, with two unpaired electrons and 64% of the atoms' spin on one W, it has 6 O at 1.97 to 2.06 Å, where In had 6 O at 2.12 to 2.24 Å. At a charge of 0, with three unpaired electrons and 61% of the atoms' spin on one W, it has 6 O at 2.01 to 2.09 Å, where In had 6 O at 2.12 to 2.24 Å.", "Where a closed shell's last filled and first empty orbitals lay close in energy and were at least partly localised, our DFT code relaxed it in r²SCAN both without spin and as a triplet. For the charge of +3, where they lay 0.32 eV apart, the triplet puts a hole into the valence band, and so isn't counted as a state of the defect; its total energy is 0.11 eV higher than the closed shell's. With the true, wider gap the defect might hold such a triplet, so the spin at +3 is unsure in r²SCAN. For the charge of −1, where they lay 0.04 eV apart, the triplet puts an electron into the conduction band, and so isn't counted as a state of the defect; its total energy is 0.52 eV lower than the closed shell's. With the true, wider gap the defect might hold such a triplet, so the spin at −1 is unsure in r²SCAN. For the charge of −3, where they lay 0.09 eV apart, the triplet puts an electron into the conduction band, and so isn't counted as a state of the defect; its total energy is 0.33 eV lower than the closed shell's. With the true, wider gap the defect might hold such a triplet, so the spin at −3 is unsure in r²SCAN. No state with opposed spins and no net moment was sought.", "For the charge of −1 and −3 the higher spin is passed over only for how its spread carriers are counted. With the true, wider gap the defect might hold them otherwise than in r²SCAN, and that spin might then be the lower. So the energy at a charge of −1 or −3 turns on that, and isn't settled. That leaves the list of stable charges unsettled.", "At a charge of +2 the defect can capture an electron from the conduction-band bottom, which frees 0.97 eV. The atoms then move, by 1.6 amu^½ Å in mass-weighted distance, and give 0.33 eV to phonons, so the emission peaks at 0.63 eV. Of that relaxation, 0.09 eV is the correction for the cell's size, mostly for the ions' polarisation beyond it. The motion and its forces are only those within the cell. By the forces that set off that motion, the phonons' mean energy is 64 meV. That makes the band 0.35 eV wide at half its height in the cold, and 0.38 eV at 300 K. The classical barrier to capture and the Huang–Rhys factor are too sensitive to the small forces that were left on the initial structure to be given. Any error in HSE06's gap passes into these energies. Stiff modes rule the phonons' mean energy, so a Huang–Rhys factor made from it would be a lower bound. This isn't the light of a transition within W's own d or f shells, which wasn't calculated. In our tests in GaN, this method's emission peaks were 0.15 to 0.9 eV too low.", "Where W has a partly filled d or f shell, its levels are less sure, since r²SCAN misplaces such a shell. At a charge of −1 a state with two unpaired electrons lay lowest in PBEsol, but had some of its charge in a band. So the one that was kept, with no unpaired electrons, may be an excited state, and that charge more stable than it seems. At a charge of −3 a state with two unpaired electrons lay lowest in PBEsol, but had some of its charge in a band. So the one that was kept, with no unpaired electrons, may be an excited state, and that charge more stable than it seems.", "This method gives each carrier all of its band edge's move from r²SCAN to HSE06, or none of it, though a carrier may really take a part. Carriers that several atoms near the defect share are given none, which may leave the calculated state too low at a charge of +3 and +2. Carriers in a wide orbital are given all of it, which raises the calculated state by 0.9 eV at a charge of −3, and may be too much. So the energy at a charge of +3 or −3 turns on that, and isn't settled. That leaves the list of stable charges and the level (+3/+2) unsettled.", "These numbers aren't settled, and are only for information. The charges that came out stable are +3, +2, +1 and 0. With the Fermi level at the valence-band top, the formation energy came out at 1.12 eV at a charge of +3, 5.55 eV at −1 and 9.78 eV at −3. Counted from the valence-band top, the runs put the level (+3/+2) at 0.44 eV.", "Each charge's spin was chosen at a k-point that splits degenerate levels, and in PBEsol unless another came close there or a triplet was run as above, so a higher one may be the true one. Only the nearest neighbours are listed, so longer bonds may be left out."]}, "run_times": {"this_property": ["Our DFT code, r²SCAN single point (24 atoms, 36 k-points): 14 s on 4 vCPUs (AMD EPYC).", "Our DFT code, HSE06 single point with band energies (24 atoms, 54 k-points, bands at 4 k-points): 4.3 min on 16 vCPUs (AMD EPYC).", "Our DFT code, r²SCAN single point with band energies (24 atoms, 90 k-points, bands at 4 k-points): 10 s on 16 vCPUs (AMD EPYC).", "Our DFT code, r²SCAN DFPT Γ-point phonons, permittivity and Born charges with their ground state (24 atoms, 80 k-points, further k-points of its own for the field's response): 4.9 min on 16 vCPUs (AMD EPYC).", "pydefect, finite-size charge corrections, 39 runs: 2 to 3 s each on 4 vCPUs, summing to 87 s.", "Our DFT code, r²SCAN relaxation of a supercell's atoms, to compare its spins, 6 runs (96 atoms, 1 k-point): from 2.5 min (4 steps) to 9.3 min (spin-polarised, 5 steps) on 4 vCPUs (Intel Xeon), summing to 33 min.", "Our DFT code, r²SCAN single point, 7 runs (96 atoms, 1 k-point): from 37 s (charged cell) to 3.0 min (spin-polarised, charged cell) on 4 vCPUs (Intel Xeon), summing to 11 min.", "Its runs, timed or not, include those on the perfect crystal, and any on an element, but not those behind its hull of competing phases."]}}